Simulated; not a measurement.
{"formula": "Ba4AgCuO6", "space_group": "Cmcm", "property": "lattice thermal conductivity", "of": {"temperature_K": 600}, "method": {"name": "the phonons' Boltzmann equation with three-phonon, four-phonon and isotope scattering, and wave-like tunnelling between branches, on forces from r²SCAN", "program": "The DFT code, phono3py 4.13 and FourPhonon 1.3, with our own scripts for the force constants", "known_error": "In our test of r²SCAN near 300 K on 7 crystals with such strongly damped phonons, it was typically a factor of 1.4 from the measured value, and mostly too low."}, "notes": ["The crystal is taken as perfectly ordered, and any mixing of its elements on one kind of site, as in a solid solution, would usually lower the conductivity, and greatly if their masses differ widely.", "The conductivity is a mean over directions, for the perfect lattice as it is at 0 K, whether or not that survives to this temperature.", "The force constants were fitted to the forces in 58 randomly displaced supercells, with Born charges found by perturbation theory with r²SCAN.", "The strongest bonds set the cubic forces' share, which says little of a loosely held atom.", "The carriers' medians are weighted by the heat that each mode carries, and that of the free path needn't be the product of the other two. These medians follow whichever modes still carry the heat, so more scattering can raise them.", "Branches are counted from the lowest at each wavevector.", "The phonons' mesh has 270 wavevectors, and a listed mode's share of the heat is that of all its equivalent wavevectors together. The modes nearest Γ also stand for the longer waves that the mesh misses, so their shares, and those of the lowest frequencies, depend on the mesh.", "Tunnelling between branches is in the conductivity, and is left out of the shares of the heat and of the medians.", "An element's sites are numbered in the order in which the structure lists them.", "Wavevectors q are in the reciprocal axes of the conventional cell.", "The remaining notes are on the crystal's structure and ground state.", "The gap in r²SCAN is typically 20 to 30% too narrow, by our tests."], "caution": "Some of these results are doubtful; see the notes after them.", "structure": {"cell": {"a": 13.126, "b": 5.708, "c": 11.317}, "sites": [["Ag", "4c", 0, 0.4267, 0.25], ["Ba", "8e", 0.3529, 0, 0], ["Ba", "8g", 0.1434, 0.9415, 0.25], ["Cu", "4a", 0, 0, 0], ["O", "8e", 0.1445, 0, 0], ["O", "8f", 0, 0.2509, 0.6015], ["O", "8g", 0.1599, 0.4194, 0.25]], "relaxed_in": "r²SCAN", "starting_structure": "a guess, made by putting other elements into another crystal's structure, and relaxing or resizing it with learned potentials"}, "values": {"conductivity_W_per_m_K": 1.8, "conductivity_by_axis_W_per_m_K": {"a": 2.0, "b": 1.7, "c": 1.8}, "isotopically_pure_conductivity_W_per_m_K": 1.8, "conductivity_in_100_nm_grains_W_per_m_K": 1.5, "conductivity_by_axis_within_one_100_nm_grain_W_per_m_K": {"a": 1.6, "b": 1.4, "c": 1.4}, "frequency_below_which_heat_is_carried_in_100_nm_grains_cm-1": {"50%": 49, "90%": 209}, "percent_of_heat_by_the_lowest_three_branches_in_100_nm_grains": 59, "lattice_thermal_diffusivity_mm2_per_s": 0.8, "isochoric_heat_capacity_MJ_per_m3_K": 2.26, "heat_carriers": {"median_free_path_nm": 16, "median_speed_km_per_s": 2.3, "median_lifetime_ps": 6.8, "percent_of_heat_capacity_that_carries_half_the_heat": 0.64}, "frequency_below_which_heat_is_carried_cm-1": {"50%": 43, "90%": 139}, "percent_of_heat_by_frequency_cm-1": {"0 to 50": 62, "50 to 100": 23, "100 to 150": 6, "150 to 200": 1, "200 to 250": 2, "250 to 300": 1, "over 300": 5}, "percent_of_heat_by_branch": {"1": 23, "2": 25, "3": 19, "4": 5, "5": 6, "6": 1, "7 to 72": 21}, "modes_that_carry_the_most_heat": [{"branch": 3, "at": "q = (0, 1/9, 1/5)", "equivalent_wavevectors": 4, "frequency_cm-1": 38, "speed_km_per_s": 4.1, "lifetime_ps": 13, "percent_of_heat": 3.2}, {"branch": 2, "at": "q = (0, 0, 1/5)", "equivalent_wavevectors": 2, "frequency_cm-1": 15, "speed_km_per_s": 2.4, "lifetime_ps": 69, "percent_of_heat": 3.0}, {"branch": 2, "at": "q = (0, 1/9, 0)", "equivalent_wavevectors": 2, "frequency_cm-1": 16, "speed_km_per_s": 2.4, "lifetime_ps": 60, "percent_of_heat": 2.9}, {"branch": 2, "at": "q = (1/3, 0, 0)", "equivalent_wavevectors": 2, "frequency_cm-1": 20, "speed_km_per_s": 2.3, "lifetime_ps": 43, "percent_of_heat": 2.8}, {"branch": 1, "at": "q = (0, 0, 1/5)", "equivalent_wavevectors": 2, "frequency_cm-1": 14, "speed_km_per_s": 2.3, "lifetime_ps": 68, "percent_of_heat": 2.7}, {"branch": 3, "at": "q = (1/3, 0, 1/5)", "equivalent_wavevectors": 4, "frequency_cm-1": 48, "speed_km_per_s": 4.5, "lifetime_ps": 7.3, "percent_of_heat": 2.6}, {"branch": 1, "at": "q = (1/3, 0, 1/5)", "equivalent_wavevectors": 4, "frequency_cm-1": 25, "speed_km_per_s": 2.4, "lifetime_ps": 24, "percent_of_heat": 2.5}, {"branch": 3, "at": "q = (1/3, 1/9, 0)", "equivalent_wavevectors": 4, "frequency_cm-1": 50, "speed_km_per_s": 4.5, "lifetime_ps": 6.7, "percent_of_heat": 2.4}], "heat_capacity_weighted_anharmonic_linewidth_percent_of_frequency": 6.0, "cubic_forces_at_classical_thermal_displacements_percent_of_harmonic": 27, "four_phonon_percent_of_heat_carrying_phonons_scattering": 11, "tunnelling_percent_of_conductivity": 21}, "ground_state": {"method": "r²SCAN", "program": "dft", "energy_above_hull_meV_per_atom": 0, "magnetic_order": "none"}, "notes_on_the_results": {"notes": ["The conductivity would be 11% higher without four-phonon scattering, and unchanged in the relaxation-time approximation.", "Our own correction for the longest sound waves, which phono3py's mesh samples poorly, gives 12% of the conductivity.", "The grains' walls are taken to scatter every phonon. The conductivity in grains includes 0.39 W/(m K) of tunnelling, which was calculated again with the walls' scattering added to the modes' widths. The values by axis within one grain include tunnelling.", "Tunnelling isn't calculated again for the mean values without four-phonon scattering and with one isotope of each element, but is held at 0.39 W/(m K).", "By the fitted force constants, the lowest optical mode at Γ is 60 cm⁻¹, moving the atoms mostly along b, with 72% of its kinetic energy on Ba (70% on Ba1) and 14% on Cu; and the lowest mode of the waves that double the cell, at q = (0, 0, 1/2), is 34 cm⁻¹, moving the atoms mostly along a, with 68% of its kinetic energy on Ba (36% on Ba1 and 33% on Ba2), 12% on Ag and 11% on O. Under 40 cm⁻¹ the fit can be off by tens of cm⁻¹, and can hide a weak instability. A mode can be low because its atoms are heavy, so these shares needn't show which atom is held most loosely.", "At 600 K its phonons are strongly damped. Heat then also shifts their frequencies, which is left out, and can change the value by a third or more.", "A separate calculation of its harmonic spectrum, by frozen waves, found no imaginary mode at its own wavevectors."]}, "run_times": {"this_property": ["Drawing of randomly displaced supercells: 2 s on 4 vCPUs (AMD EPYC).", "r²SCAN single point, 62 runs: from 15 s (72 atoms, 6 k-points) to 77 s (120 atoms, 6 k-points) on 16 vCPUs, summing to 35 min.", "r²SCAN DFPT permittivity and Born charges with their ground state (24 atoms, 40 k-points, further k-points of its own for the field's response): 61 s on 16 vCPUs (AMD EPYC).", "phono3py and FourPhonon, phonon Boltzmann transport with three-phonon scattering and randomly sampled four-phonon processes, after a fit of force constants to given forces (24 atoms, 270 three-phonon q-points): 4.9 min on 16 vCPUs (Intel Xeon).", "Together these used 11 vCPU-hours."]}}